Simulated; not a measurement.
{"formula": "Zr5Si3", "space_group": "P6_3/mcm", "property": "sound speeds, the Debye temperature, and rough estimates of the thermal conductivity", "method": {"name": "Christoffel's equation for sound, starting from the crystal as relaxed in SCAN", "program": "VASP 6.6.1", "run_in": "SCAN", "by_quantity": ["Debye temperature, longitudinal speed of sound, transverse speed of sound: SCAN, from the elastic constants"], "in_general": "The elastic constants, from strained cells in the ground state's own method, give the speeds and the Debye temperature. Cahill's model gives the conductivity of a glass, and Slack's formula a rough one for the crystal, with no scattering calculated and the anharmonicity guessed from Poisson's ratio. In our test on 51 measured crystals, with r²SCAN's elastic constants, Slack's was typically off by a factor of 2.6, either way. The ground state's own program gives the stresses. Our own scripts fit the elastic constants to them, and apply the published formulas."}, "values": {"longitudinal_sound_speed_of_a_polycrystal_in_km/s": 6.57, "shear_sound_speed_of_a_polycrystal_in_km/s": 3.9, "Debye_mean_of_the_sound_speeds_in_km/s": 4.31, "highest_sound_speed_in_any_direction_in_km/s": 6.81, "lowest_sound_speed_in_any_direction_in_km/s": 3.76, "acoustic_impedance_of_a_polycrystal_in_MRayl": 38.2, "Debye_temperature_from_the_elastic_constants_in_K": 479, "least_lattice_thermal_conductivity_at_300_K_by_Cahill's_model_in_W/(m_K)": 0.96, "lattice_thermal_conductivity_at_300_K_by_Slack's_formula_in_W/(m_K)": null}, "structure": {"cell": {"a": 7.995, "c": 5.567}, "sites": [["Zr", "4d", "1/3", "2/3", 0], ["Zr", "6g", 0.2538, 0, 0.25], ["Si", "6g", 0.6109, 0, 0.25]], "relaxed_in": "SCAN", "starting_structure": "a measured one from the Crystallography Open Database"}, "notes_on_the_results": {"notes": ["Sound, from the elastic constants by VASP's SCAN: in a polycrystal 6.57 km/s lengthwise and 3.90 in shear, from a bulk modulus of 133 GPa, a shear modulus of 88.5 GPa and a density of 5.82 g/cm³. Its acoustic impedance is 38.2 MRayl.", "The three waves' speeds in km/s are 6.81, 3.88 and 3.76 along a; 6.48, 3.76 and 3.76 along c. Over all directions they range from 3.76 to 6.81.", "Debye temperature: 479 K, from a mean speed of 4.31 km/s, which is over the single crystal's directions and weights the slowest waves most.", "Cahill's model gives 0.96 W/(m K) at 300 K for the conductivity that its lattice would have as a glass, which is roughly the least that it could have.", "In SCAN it is a metal, whose electrons carry and scatter heat, so Slack's estimate is left out."]}, "run_times": {"this_calculation": ["The learned potential PET-OMat, finite-difference Hessian to precondition DFT's relaxation, 4 runs (16 atoms): 10 to 12 s each on 4 vCPUs (Intel Xeon), summing to 45 s.", "VASP, SCAN relaxation in a fixed cell for the elastic constants, 2 runs (16 atoms, 704 k-points): 18 min (3 steps) and 20 min (4 steps) on 16 vCPUs (AMD EPYC).", "VASP, SCAN relaxation in a fixed cell for the elastic constants, 2 runs (16 atoms, 704 k-points, 5 steps): 33 to 48 min each on 32 vCPUs (AMD EPYC).", "Together these used 53 vCPU-hours."]}}